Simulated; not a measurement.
{"formula": "InBF4", "space_group": "Pnma", "property": "Seebeck coefficient against doping and temperature", "of": {"carriers": "holes"}, "method": {"name": "Boltzmann equation at a constant relaxation time, on r²SCAN's bands with spin–orbit coupling", "program": "The DFT code and BoltzTraP2 26.3.1", "known_error": "In our only tests with gaps over 1 eV in r²SCAN, on three oxides and TiCoSb, whose gaps reach 2.2 eV, it fell short of all 14 measured coefficients, typically by a third. Our checks add no k-points between the lines that a note describes, so a value can occasionally be off by several times what they show, above all where many bands cross near an edge, as in a supercell."}, "notes": ["Each mass is that of one parabolic band with as many holes and the same conductivity or Seebeck coefficient.", "The values without an axis are for grains of all orientations side by side.", "While one sign of carrier conducts, the coefficient depends on how the relaxation time changes with energy, and not on its length. The second set of values has scattering in proportion to the density of states, which in doped crystals missed measurements by more, nearly always falling short, and sometimes had the wrong sign.", "Doping only moves the Fermi level in the static crystal's bands, which is crude at 10²¹ per cm³. Phonon drag and polarons are left out, and whether the crystal can be so doped or so heated isn't calculated.", "The remaining notes are on the crystal's structure and ground state.", "The gap of a halide in r²SCAN is typically 25 to 35% too narrow, by our tests."], "caution": "Some of these results are doubtful; see the notes after them.", "values": {"net_doping_per_cm3": [1e+18, 1e+19, 1e+20, 1e+21], "seebeck_coefficient_microvolt_per_K": {"300 K": [816, 618, 420, 226], "600 K": [876, 678, 479, 281], "900 K": [896, 698, 500, 300]}, "seebeck_coefficient_with_scattering_by_density_of_states_microvolt_per_K": {"300 K": [800, 602, 405, 222], "600 K": [923, 724, 527, 332], "900 K": [966, 767, 569, 370]}, "seebeck_coefficient_by_axis_microvolt_per_K": {"a": {"300 K": [813, 614, 416, 220], "600 K": [863, 665, 466, 267], "900 K": [883, 685, 486, 286]}, "b": {"300 K": [804, 606, 408, 215], "600 K": [877, 678, 480, 283], "900 K": [900, 702, 503, 304]}, "c": {"300 K": [855, 656, 459, 265], "600 K": [905, 707, 508, 308], "900 K": [918, 720, 521, 320]}}, "conductivity_over_relaxation_time_1e18_per_ohm_m_s": {"300 K": [0.0036, 0.036, 0.36, 3.5], "600 K": [0.0034, 0.034, 0.34, 3.4], "900 K": [0.0034, 0.034, 0.34, 3.4]}, "conductivity_over_relaxation_time_by_axis_1e18_per_ohm_m_s": {"a": {"300 K": [0.0055, 0.055, 0.55, 5.4], "600 K": [0.0049, 0.049, 0.49, 4.9], "900 K": [0.0046, 0.046, 0.46, 4.5]}, "b": {"300 K": [0.0035, 0.035, 0.35, 3.3], "600 K": [0.0032, 0.032, 0.32, 3.2], "900 K": [0.0032, 0.032, 0.32, 3.2]}, "c": {"300 K": [0.0016, 0.016, 0.16, 1.7], "600 K": [0.0021, 0.021, 0.21, 2.1], "900 K": [0.0023, 0.023, 0.23, 2.4]}}, "fermi_level_below_the_valence_band_top_eV": {"300 K": [-0.18, -0.12, -0.06, 0.0], "600 K": [-0.42, -0.3, -0.18, -0.05], "900 K": [-0.66, -0.48, -0.3, -0.11]}, "conductivity_mass_in_electron_masses": {"300 K": [7.9, 7.9, 7.9, 8.1], "600 K": [8.3, 8.3, 8.3, 8.3], "900 K": [8.3, 8.3, 8.3, 8.3]}, "seebeck_mass_in_electron_masses": {"300 K": [12, 12, 12, 12], "600 K": [9.7, 9.7, 9.6, 9.4], "900 K": [7.6, 7.6, 7.5, 7.3]}, "highest_power_factor_over_relaxation_time_1e10_W_per_m_K2_s": {"300 K": 18, "600 K": 27, "900 K": 30}, "doping_at_that_power_factor_per_cm3": {"300 K": 1e+21, "600 K": 1e+21, "900 K": 1e+21}, "seebeck_coefficient_at_that_power_factor_microvolt_per_K": {"300 K": 226, "600 K": 281, "900 K": 300}, "gap_of_these_bands_eV": 4.64}, "structure": {"cell": {"a": 9.054, "b": 5.606, "c": 7.282}, "sites": [["In", "4c", 0.184, 0.25, 0.1697], ["B", "4c", 0.0694, 0.25, 0.6844], ["F", "4c", 0.1858, 0.25, 0.557], ["F", "4c", 0.4333, 0.25, 0.9038], ["F", "8d", 0.0821, 0.0458, 0.7967]], "relaxed_in": "r²SCAN", "starting_structure": "a measured one from the Crystallography Open Database"}, "ground_state": {"method": "r²SCAN", "program": "dft", "energy_above_hull_meV_per_atom": 0, "magnetic_order": "none"}, "notes_on_the_results": {"notes": ["The holes are so heavy that they may hop rather than move in bands, which the calculation assumes.", "The bands have a gap of 4.64 eV, against a gap of 4.66 eV without spin–orbit coupling.", "Within 0.3 eV of their top, the valence bands have maxima at the zone-boundary point k = (0, 0.5, 0) (one valley, shared by 2 bands), at a point near k = (0.5, 0.21, 0) (2 valleys, 0.05 eV lower) and at the zone-boundary point k = (0.5, 0.5, 0.5) (one valley, 0.11 eV lower). Here k is in the reciprocal axes of the conventional cell. Valleys with a barrier of under 15 meV between them count as one. Where two bands cross, the interpolation can make the crossing look like a valley.", "The sums count the calculated bands' states within 1.2 eV of the band edges, with BoltzTraP2's limit on the Fermi function's argument (fd._FD_XMAX) set to 60. For the second set, our script finds the mean squared velocity at each energy in bins of 0.005 meV, on up to eight randomly shifted k-meshes.", "BoltzTraP2 interpolated the bands from 900 k-points that symmetry leaves distinct, and misses further points near the edges by about 1 meV. The crystal's lattice planes lie up to 9.1 Å apart, so each k-point near a band edge was put on a line of 16 across the zone, at right angles to those planes. As a check, the sums were repeated with lines of half as many, and with a Fourier series that is smoother from one line to the next, each time with other random shifts. That changes the given tables of Seebeck coefficients and conductivities by 3% or less, with a coefficient's size taken as at least 86 μV/K and at most 500.", "The highest power factor is sought among the dopings of 10¹⁷ to 10²¹ per cm³ that give the coefficient the carriers' own sign, and leave the Fermi level within 0.5 eV of the gap. At 300, 600 and 900 K it is still rising at one of those limits."]}, "run_times": {"this_property": ["r²SCAN+SOC single point with band energies, 7 runs (24 atoms, 24 k-points): from 31 s (bands at 30 k-points) to 3.8 min (bands at 171 k-points) on 16 vCPUs, summing to 16 min.", "BoltzTraP2, band interpolation and Boltzmann transport, 3 runs (24 atoms, 9 bands): from 18 s (476 irreducible k-points) to 23 s (900 irreducible k-points) on 4 vCPUs (Intel Xeon), summing to 62 s.", "BoltzTraP2, band interpolation and search for valleys (24 atoms, 9 bands, 222 irreducible k-points): 4 s on 4 vCPUs (AMD EPYC).", "Together these used 4.4 vCPU-hours."]}}